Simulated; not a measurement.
{"title": "H• breaking the Si–O back bond of (*O)₂SiF₂, from the O side, on α-cristobalite SiO₂(101) with 4.9 single silanols per nm² (after 1 HF)", "sort": "a radical's attack on a back bond", "process": "chemical etching, by neutral molecules or atoms in a vacuum, with no ions, light or solvent", "equation": "(*O)₂SiF₂ + H(g) → (*O)SiF₂• + *OH", "notation": "A star marks an atom that is bound to the rest of the solid, a dot a dangling bond, and (g) one molecule or atom in the gas.", "surface": "α-cristobalite SiO₂(101) with 4.9 single silanols per nm². On the reacting Si atom, F took the place of OH. The surface had already been through (*O)₃SiF + HF(g) → (*O)₂SiF₂ + *OH. Each earlier step gave the lowest such product that a search found, whatever its barrier.", "molecules": ["H, hydrogen atom"], "series": [{"series": "A radical breaks one of a surface atom's bonds (the etchant: H; the surface: α-cristobalite SiO₂(101) with 4.9 single silanols per nm²; the site: 1; the bond: to *O (a back bond); the atom's end groups: F₂; the atom's bonds to the solid: 2; the earlier steps: 1 × HF)", "what_changes": "the atom that the radical attacks", "here": "its neighbour"}, {"series": "A radical breaks one of a surface atom's bonds (the etchant: H; the atom's end groups: F₂; the atom's bonds to the solid: 2; the atom that the radical attacks: its neighbour; the earlier steps: 1 × HF; the kind of bond: one to the solid)", "what_changes": "the surface and its site", "here": "α-cristobalite SiO₂(101) with 4.9 single silanols per nm²; site 1; (*O)₂SiF₂; bond to *O (a back bond)"}, {"series": "A radical breaks one of a surface atom's bonds (the etchant: H; the surface: α-cristobalite SiO₂(101) with 4.9 single silanols per nm²; the site: 1; the atom's end groups at first: F; the atom that the radical attacks: its neighbour; the kind of bond: one to the solid; the earlier steps' gas: HF)", "what_changes": "the number of earlier steps on that atom", "here": "1, (*O)₂SiF₂, bond to *O (a back bond)"}], "method": {"slab": "The slab was cut from the bulk crystal, with two sheets of tetrahedra. Its lowest layers are held at the bulk's places, and their cut bonds are capped with H. Its top was annealed with the learned potential PET-MAD-S 1.6, and r²SCAN+rVV10 then chose among several forms. For this record DFT relaxed all but the 40 held atoms of the slab's 113 (Si₃₂H₁₆O₆₃F₂), in a periodic cell of 12.86 by 12.86 Å at 99° (1.63 nm²) that is 22.5 Å high. The cell's sides and the held atoms' places were set beforehand, with our DFT code, another plane-wave PAW code.", "dft": "Plane-wave PAW DFT in VASP 6.6.1, with a cutoff of 500 eV, the Γ point alone, Gaussian smearing of 0.01 eV and a dipole correction. Each gas is one molecule in a box, at the same cutoff. The PAW datasets are VASP's F_GW_new, H_GW, O_GW_new and Si, whose projectors are applied in real space on slabs. Structures were converged on r²SCAN+rVV10's own forces, to 0.03 eV/Å unless a doubt says otherwise, by our optimiser, in which a learned potential only chooses the next point. Each energy is then a single point from a fresh start, with its total moment held at a whole number. Where a closed shell on a slab had orbitals that polarise easily, or a narrow gap, a start with opposed moments was tried too, and a triplet if that won, if the gap was narrow or, in r²SCAN+rVV10, if one atom had filled and empty levels close together. A molecule with a small gap was tried at other total moments. Other methods began from r²SCAN+rVV10's moments, and on a slab kept an open shell's total. The lowest state is given, and that search can miss a lower one. The values in HSE06-D3(BJ), rev-vdW-DF2 and RPBE are such single points on r²SCAN+rVV10's structures, and not those methods' own minima or saddles. RPBE has no dispersion term, so can put a state that dispersion binds, as it does a large adsorbed molecule, far too high. Short launches in RPBE start each run, seed its spins, and print the charges of r²SCAN+rVV10's orbitals, which they then hold still. Their energies and forces, of which VASP can warn, aren't used. HSE06's exact exchange is on VASP's coarser grid (PRECFOCK = Fast), which by an estimate puts about 1% of such cases off by 0.02 to 0.05 eV, or over 10% of a small value.", "search": "Paths were searched with the potential PET-MAD (PET-MAD-S 1.6, learned from r²SCAN without spin), with D3(BJ) added. From 2 choices of reacting atoms it relaxed 179 poses with the bonds half made, tried to climb from 28 of them to saddles, and drove the bonds from 42 other starts, and found 12 paths, repeats included. One of the lowest paths was then tried in DFT. A path, or another reaction altogether, may exist. Beside those counts, a second search from 33 new starts, with another learned potential, offered DFT two further paths. Paths that begin after some other reaction were refused. Products with no other broken bond were also sought from every side of the bond. In a further try DFT led the etchant to the bond along 5 open lines, which PET-MAD had helped to choose. On a line, one of the etchant's atoms was held near points 0.2 Å apart while the rest relaxed roughly, and was then let go. Saddles were sought freely from the humps of any line that ended as asked. Of 5 starts, none gave the step's new bonds with no other change, and none took the etchant to another atom or bond.", "zero_point_terms": "They are harmonic, from the vibrations of 7 atoms at and around the reacting bonds, with all the others held. DFT's are from central differences of 0.03 Å, which soften the turning of an X–H, so that a free H₂'s or HF's reads up to about 200i cm⁻¹. "}, "known_errors": ["For five abstractions of H from silanes and germane by H or Br atoms in the gas, whose measured activation energies are 0.03 to 0.22 eV, r²SCAN+rVV10 and HSE06-D3(BJ) gave no barrier, and CCSD(T) on r²SCAN+rVV10's paths was 67% too low, so all missed our mark. The highest step of one atom's removal didn't predict the measured activation energies of eight whole etches of Si and SiO₂, and missed our mark. Three of those, all by halogens or their atoms, had a stage for which no path to a stable product was found, and the other five were off by 0.8 eV on average (about 80%). These checks, and any counts of repeated searches, are from calculations in our DFT code, another code. The quickest 26 of 28 steps that were searched afresh in both codes had the same sort of outcome, though in one a search found only a part of the path. Their r²SCAN+rVV10 barriers and other energies differed by a mean 0.018 eV (under 2%), and by at most 0.05 eV but for two reaction energies (0.13 and 0.28 eV), whose searches probably found different products. The other 2 weren't compared.", "In a random 44 steps with a whole barrier, a harder search from another seed moved that by a mean 0.04 eV (3%), and lowered no highest saddle by over 0.05 eV, but in two it found only a barrier 0.3 or 0.5 eV (5 or 48%) higher. Of eight with a partial or stray path, it lowered one by 1.05 eV (75% of those barriers' mean). Of 11 with no barrier, it gave a saddle in one. ", "Energies are electronic ones, extrapolated to no smearing, with no zero-point, thermal or entropy terms and no spin–orbit coupling. They hold for this slab and coverage, and the slab's size wasn't varied for this case.", "A surface that earlier steps prepared may not be in its lowest form. ", "So the lack of a path doesn't show that this step is hard."], "doubts": ["Semilocal DFT spreads an unpaired electron too widely, which usually lowers a radical's barriers, and can remove them.", "Some of these results are doubtful; see the notes after them."], "reacting_bonds": {"mechanism_searched": "The radical binds to O, and the bond parts. An attack on the bond's other atom is another step.", "where_the_product's_search_began": "directly", "bonds_to_form": ["O78–H114"], "bonds_to_break": ["Si81–O78"]}, "outcome": "No path for this step was found, so the barrier is unknown. The search ended thus: “The search hadn't ended after 540 DFT calculations.” The product is the lowest that a separate search with the potential found, relaxed by DFT. That was the first search's, and one with just the named bonds changed was then found.", "values": [{"quantity": "barrier", "definition": "No path was found.", "eV": null}, {"quantity": "adsorption energy", "definition": "The energy of the adsorbed complex less that of the reactants apart. It's negative where the gas binds, before it reacts. Only places near the reacting sites were searched.", "eV": {"r²SCAN+rVV10": -0.07, "HSE06-D3(BJ)": -0.02, "rev-vdW-DF2": -0.06, "RPBE": 0.06}, "agreement": "The slab's 3 methods with dispersion agree on the sign, and span 0.05 eV. RPBE, without dispersion, has the opposite sign to r²SCAN+rVV10.", "zero_point_term_to_add_eV": {"r²SCAN+rVV10": 0.04}}, {"quantity": "reaction energy", "definition": "The energy of the surface after the step less that of the reactants apart. It's negative where the step releases energy.", "eV": null, "withheld_because": ["The surface after the step isn't the equation's product, since O78–H114 parted again as it relaxed."]}, {"quantity": "reaction energy to the lowest product found", "definition": "The same equation's energy, to the lowest product found, which DFT had met while it tried other paths or forms, at this or a like site, and relaxed again here. No path to that product is given. This case's series take this value. Its route or site: directly. In it O78 is bonded to H114 and Si54; Si81 is bonded to F111, F112 and O85; H114 is bonded to O78.", "eV": {"r²SCAN+rVV10": 0.62, "HSE06-D3(BJ)": 0.62, "rev-vdW-DF2": 0.38, "RPBE": 0.41}, "agreement": "The slab's 3 methods with dispersion agree on the sign, and span 0.24 eV, or 39% of r²SCAN+rVV10's value. RPBE, without dispersion, has the same sign as r²SCAN+rVV10."}], "states": {"about": "All of these are r²SCAN+rVV10's, unless a key names another method. An atom's number is its place in the cell, and a bonded neighbour is any atom within about 1.3 times the sum of the covalent radii, which at a saddle can be a mere contact. Energies count from the surface before the step, with any arriving gas far away. An atom's moment is that within its Voronoi cell. A slab's gap and edges are those of the whole thin slab at its k-points, surface states and underside included, so they aren't the material's own. The dipole is the whole cell's, and is positive where its positive end is on top. Bader's charges are from VASP's smooth valence density, in basins that critic2 found, and in tests lay up to 0.23 e from those of our DFT code (about 6% of Si's, and 10% of H's). ", "in_order": [{"state": "the surface before the step", "is": "a minimum", "lengths_Å": {"Si81–O78": 1.6}, "bonded_neighbours_Å": {"O78": "Si81 1.60, Si54 1.61", "Si81": "F112 1.57, F111 1.58, O85 1.60, O78 1.60"}, "bader_charges_e": {"O78": -1.64, "Si81": 3.28}, "gap_eV": {"r²SCAN+rVV10": 6.61, "HSE06-D3(BJ)": 7.72}, "band_edges_from_the_vacuum_eV": {"r²SCAN+rVV10": {"highest_filled": -8.2, "lowest_empty": -1.59}, "HSE06-D3(BJ)": {"highest_filled": -9.14, "lowest_empty": -1.41}}, "dipole_e_Å": -0.17, "angles_deg": {"Si81–O78–Si54": 168}}, {"state": "the arriving gas", "is": "an atom of H", "bonded_neighbours_Å": {"H114": "none"}, "bader_charges_e": {"H114": 0.0}, "moments_muB": {"molecule": 1.0, "H114": 1.0}}, {"state": "the adsorbed complex", "is": "a minimum off the path, the lowest that was found with the gas whole, which may lie at another site", "energy_eV": -0.07, "lengths_Å": {"H114–H108": 2.01, "H114–F111": 2.74}, "bonded_neighbours_Å": {"H108": "O105 0.96", "F111": "Si81 1.58", "H114": "none"}, "bader_charges_e": {"H108": 0.66, "F111": -0.84, "H114": 0.02}, "moments_muB": {"cell": 1.0, "H114": 0.92}, "gap_eV": {"r²SCAN+rVV10": 4.77, "HSE06-D3(BJ)": 6.84}, "dipole_e_Å": -0.2}, {"state": "the surface after the step", "is": "a minimum", "lengths_Å": {"O78–H114": 3.14, "Si81–O78": 2.88}, "bonded_neighbours_Å": {"O78": "H113 0.97, Si54 1.62", "Si81": "F112 1.58, F111 1.59, O85 1.60, O57 1.62", "H114": "none"}, "bader_charges_e": {"O78": -1.48, "Si81": 3.27, "H114": 0.03}, "moments_muB": {"cell": 1.0, "H114": 0.92}, "gap_eV": {"r²SCAN+rVV10": 4.63, "HSE06-D3(BJ)": 6.58}, "band_edges_from_the_vacuum_eV": {"r²SCAN+rVV10": {"highest_filled": -8.13, "lowest_empty": -3.5}, "HSE06-D3(BJ)": {"highest_filled": -9.0, "lowest_empty": -2.42}}, "dipole_e_Å": 0.06, "other_bonds_since_the_reactants": "O57–Si81 and O78–H113 formed, and O57–H113 parted"}]}, "structures": {"about": "Positions in Å of the reacting groups and the atoms that hold them, with the vacuum along +z. The minima and saddles are r²SCAN+rVV10's. The slab is periodic in its plane, so two bonded atoms may be printed a cell apart.", "the surface before the step": "Si54 4.56 0.50 11.30; O57 7.24 -1.44 11.39; O78 5.68 0.67 12.45; Si81 6.89 0.52 13.49; O85 8.32 0.88 12.88; F111 6.58 1.54 14.66; F112 6.91 -0.89 14.16; H113 7.42 -0.73 10.75", "the surface after the step": "Si54 4.50 0.47 11.23; O57 7.50 -1.69 12.05; O78 5.57 0.61 12.43; Si81 7.90 -0.81 13.35; O85 8.48 0.62 12.92; F111 6.65 -0.68 14.31; F112 8.93 -1.49 14.32; H113 5.39 0.10 13.23; H114 5.28 1.29 15.49"}, "notes_on_the_results": {"doubts": ["By the surface after the step, O57–H113 parted too. The equation doesn't show that, and the energies include it."]}, "run_times": ["r²SCAN+rVV10 relaxation in VASP, with the learned potential PET-MAD choosing the steps, 2 runs (111 atoms): 562 to 824 s each on 16 vCPUs (AMD EPYC).", "r²SCAN+rVV10 single point in VASP, after a rough start in RPBE, 14 runs (111 to 114 atoms): 250 to 497 s each on 32 vCPUs (AMD EPYC, Intel Xeon).", "search for the lowest product with the learned potential PET-MAD and D3(BJ), 2 runs (113 to 114 atoms): 474 to 566 s each on 16 vCPUs (AMD EPYC).", "r²SCAN+rVV10 relaxation of a molecule in VASP, with the learned potential PET-MAD choosing the steps, 2 runs (1 to 2 atoms): 103 to 112 s each on 8 vCPUs (AMD EPYC).", "r²SCAN+rVV10 single point of a molecule in VASP, after a rough start in RPBE, 2 runs (1 to 2 atoms): 94 to 146 s each on 8 vCPUs (AMD EPYC).", "r²SCAN+rVV10 relaxation in VASP, with the learned potential PET-MAD choosing the steps, 12 runs (113 to 114 atoms): 302 to 3,935 s each on 32 vCPUs (AMD EPYC, Intel Xeon).", "relaxations with the learned potential PET-MAD and D3(BJ) (113 atoms): 510 s on 8 vCPUs (AMD EPYC).", "search for the step's paths with the learned potential PET-MAD and D3(BJ) (114 atoms): 9,899 s on 16 vCPUs (AMD EPYC).", "starts for a second search with the learned potential PET-MAD and D3(BJ) (114 atoms): 459 s on 8 vCPUs (AMD EPYC).", "searches for saddles and their ends with a learned potential, and not DFT (114 atoms): 71 s on one shared H100.", "single points on a second search's paths with the learned potential PET-MAD and D3(BJ) (114 atoms): 109 s on 4 vCPUs (AMD EPYC).", "r²SCAN+rVV10 search for saddles and their ends in VASP, with the learned potential PET-MAD choosing the steps (114 atoms): 71,572 s on 32 vCPUs (AMD EPYC).", "rev-vdW-DF2 single point of a molecule in VASP, after a rough start in RPBE (1 atoms): 72 s on 8 vCPUs (AMD EPYC).", "RPBE single point of a molecule in VASP, after a rough start in RPBE (1 atoms): 32 s on 8 vCPUs (Intel Xeon).", "HSE06-D3(BJ) single point of a molecule in VASP, after a rough start in RPBE (1 atoms): 55 s on 8 vCPUs (AMD EPYC).", "rev-vdW-DF2 single point in VASP, after a rough start in RPBE, 4 runs (113 to 114 atoms): 197 to 1,706 s each on 16 vCPUs (AMD EPYC, Intel Xeon).", "RPBE single point in VASP, after a rough start in RPBE, 4 runs (113 to 114 atoms): 153 to 431 s each on 16 vCPUs (AMD EPYC, Intel Xeon).", "HSE06-D3(BJ) single point in VASP, after a rough start in RPBE, 4 runs (113 to 114 atoms): 524 to 960 s each on 32 vCPUs (AMD EPYC, Intel Xeon).", "r²SCAN+rVV10 force constants by finite differences in VASP, 3 runs (113 to 114 atoms): 3,037 to 5,834 s each on 32 vCPUs (Intel Xeon).", "r²SCAN+rVV10 force constants by finite differences in VASP (1 atoms): 307 s on 8 vCPUs (AMD EPYC).", "search for open lines to the bond with the learned potential PET-MAD and D3(BJ) (114 atoms): 351 s on 16 vCPUs (AMD EPYC).", "r²SCAN+rVV10 search for a direct attack in VASP, with the learned potential PET-MAD choosing the steps, 5 runs (114 atoms): 4,234 to 7,939 s each on 32 vCPUs (AMD EPYC).", "search for an intact product with the learned potential PET-MAD and D3(BJ) (114 atoms): 442 s on 16 vCPUs (Intel Xeon)."]}